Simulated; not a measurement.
{"material": "amorphous SiO₂/largely crystalline HfO₂ with an oxide layer of 75% V and 25% Ta", "family": "dipole layers between amorphous silica and largely crystalline hafnia", "design": {"dopant": "Ta", "codopant": "V", "share": 75}, "added_cations_1e14_per_cm2": {"Ta": 1.81, "V": 5.44}, "method": "Learned potentials made this structure. NEP89 quenched the two films, and PET-MAD relaxed them, and then, with every mass set to 25 u, melted the middle of the stack at 5000 K, held it at 3200 K for 4.5 ps, cooled it to 1400 K in 9 ps and then to 100 K, and relaxed it. r²SCAN at 500 eV (PAW, Γ point, dipole correction) then relaxed it for up to 12 steps, towards 0.12 eV/Å. Atoms tagged 0 stayed where the potentials put them, and those tagged 2 moved as one body. The undoped stacks' and crystalline oxides' values were calculated beforehand in the DFT code, with the same PAW files. A threshold shift is the vacuum step of a blank, which is the same stack with a layer of HfO₂, less this stack's.", "check_against_measurements": "This method missed its check: for six elements, differences between mean shifts were 0.32 V off, where 0.25 was allowed and predicting no change gives 0.44. That supports a large change's direction, and not its size. The other quantities are unchecked. No measured shift was compared for V.", "limits": "There is no silicon channel, gate metal or fixed charge, and the layer was put at the interface by hand. The potentials have no explicit long-range electrostatics. PET-MAD's energies favour large dipoles more than r²SCAN's do, so it probably exaggerates differences between layers. The slab's free faces can set its gap. The melt's height is fixed by an assumed volume for each oxide, which the added thickness mostly repeats.", "note": "This is one small glass. Its step scatters from glass to glass by 0.6 to 1.2 V, depending on the layer, so only the mean of many is a prediction. A state's shares are as the DFT code divides it among the atoms, and another division would give other shares.", "zero_of_the_shifts": "The blank only adds HfO₂ to HfO₂, which should shift nothing, yet its vacuum step lies 0.26 ± 0.05 V from that of the stack with no layer, for an unknown cause. So the zero of these shifts is unsure by about that much, and those from the blank were mostly more negative than the measured ones.", "threshold_shift_of_all_cells_V": {"mean": -0.383, "standard_error": 0.068, "cells": 124, "mean_from_the_stack_with_no_layer": -0.123}, "r2SCAN": {"vacuum_step_hafnia_less_silica_eV": -1.919, "slab_gap_eV": 2.689, "highest_filled_state_shares": {"Si": 0.0, "O": 0.93, "Hf": 0.01, "Ta": 0.02, "V": 0.03}, "lowest_empty_state_shares": {"Si": 0.01, "O": 0.24, "Hf": 0.0, "Ta": 0.0, "V": 0.75}, "threshold_shift_V": 0.225, "largest_force_left_eV_per_angstrom": 0.106, "dopants": {"Ta": {"effective_coordination_number": 5.14, "oxygen_bond_angstrom": 1.941, "share_of_its_oxygens_on_Si": 0.36, "share_of_its_oxygens_on_Hf": 0.36}, "V": {"effective_coordination_number": 3.81, "oxygen_bond_angstrom": 1.723, "share_of_its_oxygens_on_Si": 0.29, "share_of_its_oxygens_on_Hf": 0.29}}, "Si_O_Si_bridges": 42, "oxygens_on_one_Si": 12, "O_O_bonds": 0}, "structure_from_the_learned_potentials": {"cell_angstrom": [10.5, 10.5, 30.0], "elements": "Si O O O O O Si O O O O O Si Si O Si O O O Si O O O Si O Si Si Si O O Si Si O Si Si Si O O O Si Si O Si O O Si O O O O O Si O Si O O O O Si O Si O Si O O O O O O O O O O O O O O O Hf Hf O O O O O Hf Hf Hf Hf O O O O O O O Hf O Hf Hf O Hf O Hf Hf O O O O O Hf O O O O O O Hf O O O Hf O O Hf Hf O Hf O O Hf O Hf Hf O Hf O O O O O O Hf Hf O Ta O O O O O O O O V V O O V O O O V Ta O O V O O O V O", "tags": "1101111100111111100001001000011101100010000010000010101010100010111001111112221212212121112122112122222122211121121221121211111222122122111222111111111111111111111111111111", "positions_angstrom": [[0.849, 1.472, 11.348], [8.432, 4.004, 10.757], [5.498, 1.942, 7.805], [2.581, 6.705, 15.259], [6.448, 3.33, 12.439], [3.747, 7.612, 10.121], [2.506, 6.761, 9.506], [3.617, 0.458, 18.98], [8.62, 5.064, 6.705], [3.021, 6.167, 8.012], [3.549, 1.766, 12.477], [6.181, 5.244, 10.574], [4.987, 8.514, 10.659], [5.523, 4.565, 11.885], [2.291, 7.309, 12.813], [6.577, 6.962, 12.896], [5.8, 8.011, 11.951], [2.45, 4.68, 5.802], [6.457, 4.384, 8.034], [3.416, 8.642, 6.266], [3.221, 0.674, 7.445], [8.285, 6.021, 9.213], [1.993, 8.897, 7.062], [6.089, 3.212, 6.983], [6.298, 10.382, 15.244], [8.752, 9.887, 7.327], [2.376, 6.126, 6.497], [6.188, 8.374, 7.817], [5.011, 3.895, 5.979], [3.956, 1.607, 9.906], [1.747, 5.836, 12.363], [3.5, 0.729, 11.188], [9.232, 0.253, 6.028], [7.784, 5.515, 10.653], [2.656, 7.982, 14.243], [0.744, 7.982, 7.589], [3.233, 3.182, 7.798], [9.786, 8.64, 7.5], [1.164, 7.616, 9.122], [7.53, 5.58, 7.821], [8.826, 3.444, 6.606], [0.48, 1.343, 7.645], [0.002, 1.269, 6.086], [3.533, 9.895, 5.236], [1.995, 5.792, 10.735], [3.462, 3.5, 6.198], [7.404, 2.807, 6.135], [4.726, 8.61, 7.2], [8.807, 0.345, 8.647], [3.287, 2.171, 5.292], [2.357, 5.331, 17.394], [3.953, 1.818, 8.347], [1.578, 2.924, 11.38], [2.821, 0.724, 5.839], [4.142, 3.991, 11.343], [9.991, 2.781, 5.679], [1.645, 9.114, 14.808], [9.069, 2.975, 8.148], [4.269, 0.718, 17.481], [6.768, 6.92, 7.399], [9.789, 1.638, 8.706], [0.836, 6.633, 6.659], [2.945, 3.284, 12.164], [7.237, 9.408, 7.153], [4.417, 9.934, 11.207], [10.215, 1.728, 10.239], [0.262, 1.017, 12.774], [3.229, 7.18, 5.585], [1.272, 0.677, 5.325], [7.893, 6.489, 11.97], [0.201, 5.663, 12.858], [6.044, 8.623, 9.421], [8.93, 5.272, 21.048], [10.402, 0.636, 15.481], [6.056, 1.506, 20.441], [9.996, 5.302, 24.715], [1.938, 5.308, 24.754], [7.506, 3.56, 22.946], [4.615, 0.046, 20.664], [0.79, 0.052, 24.335], [8.481, 10.499, 19.131], [10.033, 3.552, 22.758], [1.94, 8.801, 24.754], [3.976, 5.261, 21.009], [4.74, 5.314, 24.696], [1.927, 1.84, 18.61], [3.371, 8.806, 23.22], [10.26, 3.504, 20.611], [2.556, 5.087, 19.404], [9.633, 8.583, 16.563], [4.742, 1.813, 24.698], [3.597, 3.347, 19.151], [10.032, 7.054, 22.758], [4.781, 7.058, 22.737], [0.916, 0.016, 18.066], [8.804, 1.872, 21.031], [8.624, 5.31, 23.242], [0.25, 2.254, 17.406], [8.623, 1.81, 23.242], [0.791, 7.054, 24.336], [7.509, 7.062, 22.946], [6.031, 0.062, 24.33], [4.74, 8.811, 24.694], [8.355, 7.038, 15.954], [0.792, 3.553, 24.337], [2.252, 0.054, 22.936], [4.78, 3.557, 22.741], [3.628, 8.814, 21.158], [9.09, 7.125, 19.048], [1.136, 3.653, 19.163], [6.033, 3.561, 24.329], [1.036, 5.624, 20.635], [5.852, 9.11, 19.914], [7.18, 5.311, 24.759], [3.603, 1.789, 21.211], [2.255, 3.557, 22.939], [9.996, 8.81, 24.714], [7.618, 8.594, 19.116], [8.68, 8.756, 21.091], [1.942, 1.803, 24.754], [0.716, 8.868, 20.484], [6.033, 7.061, 24.326], [6.493, 3.825, 19.487], [6.576, 6.732, 19.773], [4.761, 7.252, 20.499], [7.886, 5.308, 19.134], [7.89, 5.644, 17.192], [3.372, 1.806, 23.222], [7.183, 1.813, 24.764], [7.505, 0.063, 22.948], [4.898, 3.286, 20.624], [7.18, 8.813, 24.76], [3.371, 5.309, 23.222], [10.063, 10.457, 20.554], [2.252, 7.057, 22.935], [8.623, 8.812, 23.24], [3.549, 6.878, 19.006], [8.975, 3.531, 19.093], [5.836, 1.25, 17.602], [4.779, 0.06, 22.741], [10.0, 1.803, 24.71], [10.031, 0.05, 22.755], [10.257, 7.174, 20.696], [7.618, 1.964, 19.208], [8.273, 1.577, 14.776], [5.482, 8.654, 15.737], [9.164, 3.465, 13.142], [10.166, 3.606, 15.341], [10.303, 6.26, 15.494], [0.781, 1.547, 20.393], [4.195, 8.516, 14.309], [8.266, 5.522, 14.42], [4.357, 9.754, 16.798], [8.12, 2.092, 17.113], [9.242, 0.583, 13.609], [9.699, 2.17, 16.171], [8.98, 9.532, 13.676], [5.549, 5.692, 13.058], [2.965, 6.836, 16.957], [1.941, 0.339, 10.936], [6.844, 7.61, 14.421], [3.105, 1.661, 16.919], [6.733, 1.452, 15.858], [0.7, 9.508, 16.494], [4.694, 7.124, 16.624], [2.497, 4.548, 13.1], [8.103, 2.898, 12.087], [8.233, 1.154, 12.166], [1.871, 8.124, 17.291], [7.046, 8.341, 17.084], [9.873, 5.112, 14.36], [5.799, 2.535, 15.209]]}, "structure_after_r2SCAN": {"cell_angstrom": [10.5, 10.5, 30.0], "elements": "Si O O O O O Si O O O O O Si Si O Si O O O Si O O O Si O Si Si Si O O Si Si O Si Si Si O O O Si Si O Si O O Si O O O O O Si O Si O O O O Si O Si O Si O O O O O O O O O O O O O O O Hf Hf O O O O O Hf Hf Hf Hf O O O O O O O Hf O Hf Hf O Hf O Hf Hf O O O O O Hf O O O O O O Hf O O O Hf O O Hf Hf O Hf O O Hf O Hf Hf O Hf O O O O O O Hf Hf O Ta O O O O O O O O V V O O V O O O V Ta O O V O O O V O", "tags": "1101111100111111100001001000011101100010000010000010101010100010111001111112221212212121112122112122222122211121121221121211111222122122111222111111111111111111111111111111", "positions_angstrom": [[0.88, 1.383, 11.31], [8.505, 3.936, 10.68], [5.498, 1.942, 7.805], [2.587, 6.432, 15.168], [6.523, 3.146, 12.285], [3.744, 7.533, 10.142], [2.493, 6.72, 9.499], [3.625, 0.137, 18.871], [8.62, 5.064, 6.705], [3.021, 6.167, 8.012], [3.574, 1.652, 12.452], [6.24, 5.153, 10.535], [5.0, 8.417, 10.662], [5.591, 4.41, 11.809], [2.28, 7.15, 12.742], [6.61, 6.796, 12.85], [5.817, 7.852, 11.927], [2.45, 4.68, 5.802], [6.457, 4.384, 8.034], [3.416, 8.642, 6.266], [3.221, 0.674, 7.445], [8.313, 6.007, 9.197], [1.993, 8.897, 7.062], [6.089, 3.212, 6.983], [6.336, 10.069, 15.205], [8.752, 9.887, 7.327], [2.376, 6.126, 6.497], [6.188, 8.374, 7.817], [5.011, 3.895, 5.979], [3.991, 1.524, 9.892], [1.761, 5.674, 12.295], [3.523, 0.626, 11.155], [9.232, 0.253, 6.028], [7.843, 5.433, 10.617], [2.703, 7.733, 14.189], [0.744, 7.982, 7.589], [3.233, 3.182, 7.798], [9.786, 8.64, 7.5], [1.162, 7.598, 9.124], [7.53, 5.58, 7.821], [8.826, 3.444, 6.606], [0.48, 1.343, 7.645], [0.002, 1.269, 6.086], [3.533, 9.895, 5.236], [1.983, 5.675, 10.665], [3.462, 3.5, 6.198], [7.404, 2.807, 6.135], [4.726, 8.61, 7.2], [8.807, 0.345, 8.647], [3.287, 2.171, 5.292], [2.288, 5.009, 17.302], [3.953, 1.818, 8.347], [1.634, 2.822, 11.323], [2.821, 0.724, 5.839], [4.197, 3.862, 11.274], [9.991, 2.781, 5.679], [1.715, 8.881, 14.756], [9.069, 2.975, 8.148], [4.278, 0.426, 17.379], [6.768, 6.92, 7.399], [9.789, 1.638, 8.706], [0.836, 6.633, 6.659], [3.003, 3.167, 12.111], [7.237, 9.408, 7.153], [4.441, 9.835, 11.224], [10.212, 1.708, 10.246], [0.302, 0.903, 12.729], [3.229, 7.18, 5.585], [1.272, 0.677, 5.325], [7.949, 6.379, 11.951], [0.23, 5.432, 12.812], [6.044, 8.576, 9.424], [8.876, 4.896, 20.952], [10.401, 0.328, 15.387], [6.003, 1.125, 20.344], [9.936, 4.919, 24.619], [1.879, 4.925, 24.658], [7.447, 3.177, 22.85], [4.563, -0.332, 20.569], [0.731, -0.331, 24.239], [8.43, 10.128, 19.05], [9.974, 3.168, 22.662], [1.88, 8.418, 24.658], [3.918, 4.884, 20.919], [4.681, 4.931, 24.6], [1.918, 1.49, 18.535], [3.312, 8.423, 23.124], [10.201, 3.122, 20.518], [2.518, 4.731, 19.305], [9.645, 8.264, 16.439], [4.682, 1.43, 24.602], [3.58, 3.004, 19.038], [9.973, 6.671, 22.662], [4.722, 6.675, 22.642], [0.904, -0.319, 17.975], [8.74, 1.498, 20.94], [8.564, 4.926, 23.146], [0.274, 1.939, 17.3], [8.564, 1.426, 23.146], [0.732, 6.671, 24.241], [7.45, 6.678, 22.851], [5.972, -0.321, 24.234], [4.681, 8.428, 24.598], [8.372, 6.68, 15.913], [0.733, 3.17, 24.241], [2.193, -0.329, 22.84], [4.721, 3.174, 22.646], [3.57, 8.44, 21.064], [9.043, 6.748, 18.945], [1.117, 3.28, 19.118], [5.974, 3.178, 24.233], [0.994, 5.279, 20.532], [5.789, 8.728, 19.821], [7.121, 4.928, 24.663], [3.535, 1.414, 21.103], [2.196, 3.174, 22.844], [9.937, 8.427, 24.618], [7.572, 8.219, 19.061], [8.614, 8.372, 21.001], [1.883, 1.42, 24.658], [0.642, 8.498, 20.388], [5.974, 6.678, 24.23], [6.456, 3.446, 19.414], [6.53, 6.356, 19.689], [4.715, 6.884, 20.414], [7.833, 4.927, 19.043], [7.855, 5.262, 17.102], [3.313, 1.423, 23.126], [7.124, 1.43, 24.668], [7.446, -0.32, 22.852], [4.849, 2.905, 20.528], [7.121, 8.43, 24.664], [3.312, 4.926, 23.126], [9.999, 10.09, 20.472], [2.193, 6.674, 22.839], [8.564, 8.429, 23.145], [3.524, 6.513, 18.914], [8.937, 3.153, 18.993], [5.842, 0.967, 17.51], [4.72, -0.324, 22.645], [9.941, 1.42, 24.615], [9.972, -0.333, 22.659], [10.198, 6.798, 20.601], [7.562, 1.59, 19.101], [8.268, 1.313, 14.635], [5.507, 8.332, 15.706], [9.2, 3.22, 13.016], [10.207, 3.279, 15.21], [10.329, 5.922, 15.493], [0.715, 1.17, 20.294], [4.254, 8.211, 14.248], [8.313, 5.234, 14.345], [4.382, 9.45, 16.73], [8.155, 1.716, 17.006], [9.227, 0.384, 13.421], [9.723, 1.846, 16.066], [9.017, 9.321, 13.455], [5.622, 5.497, 13.016], [2.937, 6.512, 16.882], [1.963, 0.254, 10.868], [6.9, 7.367, 14.39], [3.084, 1.334, 16.821], [6.758, 1.152, 15.75], [0.698, 9.216, 16.391], [4.674, 6.821, 16.564], [2.562, 4.426, 13.043], [8.171, 2.712, 11.908], [8.27, 0.943, 11.973], [1.869, 7.813, 17.202], [7.054, 7.983, 17.034], [9.925, 4.82, 14.304], [5.79, 2.212, 15.11]]}, "run_times": ["melt and quench of 2 cells with the learned potential PET-MAD, 64 runs (172 atoms): 4,335 to 5,712 s each on 4 vCPUs (AMD EPYC).", "r²SCAN relaxation, 128 runs (172 atoms): 114 to 1,247 s each on 16 vCPUs (AMD EPYC, Intel Xeon).", "HSE06 single point, 4 runs (172 atoms): 740 to 2,369 s each on 16 vCPUs (AMD EPYC, Intel Xeon)."]}